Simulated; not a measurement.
{"title": "F₂ splitting its F–F bond, from starts over InF and P, on bare InP(110) (after 1 F₂)", "sort": "a cation's further halogenation", "process": "chemical etching, by neutral molecules or atoms in a vacuum, with no ions, light or solvent", "equation": "*InF + F₂(g) → *InF–F + F (on 1 P), where F63 is shared with In53", "notation": "A star marks an atom that is bound to the rest of the solid, a dot a dangling bond, and (g) one molecule or atom in the gas. A cation is written with every halogen that touches it, shared ones included, and without its other anions, so that isn't its valence.", "surface": "bare InP(110). The surface had already been through *In + *P + F₂(g) → *In–F + *P–F. Each earlier step gave the lowest such product that a search found, whatever its barrier.", "molecules": ["F₂, fluorine"], "series": [{"series": "A molecule parts over two of the surface's atoms (the etchant: F₂; the proton's relay: none; the earlier steps: 1 × F₂ on one cation; the atoms to which its halves are drawn: a cation and P)", "what_changes": "the surface and its site", "here": "bare InP(110); In and P"}, {"series": "A molecule parts over two of the surface's atoms (the etchant: F₂; the proton's relay: none; the surface: bare InP(110); the atoms to which its halves are drawn: In and P; the earlier steps' gas: F₂)", "what_changes": "the number of earlier steps on that atom", "here": "1"}, {"series": "A molecule parts over two of the surface's atoms (the etchant: X₂; the proton's relay: none; the surface: bare InP(110); the earlier steps: 1 × X₂ on one In; the atoms to which its halves are drawn: In and P)", "what_changes": "the halogen X", "here": "F"}], "method": {"slab": "The slab was cut from the bulk crystal, with 5 atomic layers and a bare, relaxed back. The lowest 2 are held. For this record DFT relaxed all but the 24 held atoms of the slab's 62 (In₃₀P₃₀F₂), in a periodic cell of 12.49 by 11.77 Å at 90° (1.47 nm²) that is 25 Å high.", "dft": "Plane-wave PAW DFT, with a cutoff of 570 eV (around which the plane waves fade out), a 2×2 mesh of k-points shifted from Γ by 0.5 and 0.5 of a step, Gaussian smearing of 0.01 eV and a dipole correction. Each gas is one molecule in a box, at the same cutoff. Structures were converged on r²SCAN+rVV10's own forces, to 0.03 eV/Å unless a doubt says otherwise, by our optimiser, in which a learned potential only chooses the next point. Each energy is then a single point with a search for lower electronic states, magnetic ones included. The values in HSE06-D3(BJ), rev-vdW-DF2, RPBE and ωB97M-V are such single points on r²SCAN+rVV10's structures, and not those methods' own minima or saddles. RPBE has no dispersion term, so can put a state that dispersion binds, as it does a large adsorbed molecule, far too high.", "search": "Paths were searched with the potential PET-MAD (PET-MAD-S 1.6, learned from r²SCAN without spin), with D3(BJ) added. From 4 choices of reacting atoms it relaxed 104 poses with the bonds half made, tried to climb from 16 of them to saddles, and drove the bonds from 10 other starts, and found 8 paths, repeats included. The choices were of these sorts: over two bonded atoms; over two atoms that aren't bonded. One of the lowest paths was then tried in DFT. Each saddle has a negative curvature in DFT, and was followed down on both sides. A lower path, or another reaction altogether, may exist. Any barrier between the gas and the path's start wasn't searched for in DFT. Beside those counts, a second search from 40 new starts, with another learned potential, offered DFT no further path.", "zero_point_terms": "They are harmonic, from the vibrations of 11 atoms at and around the reacting bonds, with all the others held.", "warnings": "The optimiser's points go through the program's interface for dynamics, which can warn of a trajectory's energy whenever the search jumps to an unrelated structure. A real change of electronic state at a given structure shows against its single point, and is then listed as a doubt."}, "known_errors": ["This sort of step hasn't been checked against measurements. Where 17 saddles from the same search were set against experiments, mostly for small molecules on silicon and metals, r²SCAN+rVV10's energy from the gas was off by 0.38 eV on average (70% of their mean size), and too low in 16.", "In a random 44 steps with a whole barrier, a harder search from another seed moved that by a mean 0.04 eV (3%), and lowered no highest saddle by over 0.05 eV, but in two it found only a barrier 0.3 or 0.5 eV (5 or 48%) higher. Of eight with a partial or stray path, it lowered one by 1.05 eV (75% of those barriers' mean). Of 11 with no barrier, it gave a saddle in one. ", "Energies are electronic ones, extrapolated to no smearing, with no zero-point, thermal or entropy terms and no spin–orbit coupling. They hold for this slab and coverage, and the slab's size wasn't varied for this case.", "A surface that earlier steps prepared may not be in its lowest form. "], "doubts": ["In this step both of the molecule's halves form new bonds. A step in which one atom is taken and the rest escapes as a radical wasn't searched, and may be easier.", "Some of these results are doubtful; see the notes after them."], "reacting_bonds": {"mechanism_searched": "The molecule's F goes to In. Its other F is drawn towards P, but may end elsewhere.", "site_and_mechanism": "over two atoms that aren't bonded", "bonds_to_form": ["In49–F63"], "bonds_to_break": ["F63–F64"], "pairs_that_the_search_drew_together": ["P60–F64"]}, "outcome": "One saddle was found on the path.", "values": [{"quantity": "barrier, for a later part of the step", "definition": "The energy of the saddle less that of the path's start.", "eV": {"r²SCAN+rVV10": 0.11, "HSE06-D3(BJ)": 0.17, "rev-vdW-DF2": 0.13, "RPBE": 0.19, "ωB97M-V": 0.13}, "agreement": "The slab's 4 methods with dispersion span 0.06 eV, or 55% of r²SCAN+rVV10's value.", "zero_point_term_to_add_eV": {"r²SCAN+rVV10": 0.0}}, {"quantity": "saddle's energy from the gas, for a later part of the step", "definition": "The energy of the saddle less that of the reactants apart. It's negative where the saddle lies below the gas's level.", "eV": {"r²SCAN+rVV10": -5.9, "HSE06-D3(BJ)": -5.68, "rev-vdW-DF2": -5.63, "RPBE": -5.16, "ωB97M-V": -5.85}, "agreement": "The slab's 4 methods with dispersion agree on the sign, and span 0.27 eV, or 5% of r²SCAN+rVV10's value. RPBE, without dispersion, has the same sign as r²SCAN+rVV10.", "zero_point_term_to_add_eV": {"r²SCAN+rVV10": 0.04}}, {"quantity": "reverse barrier, for a part of the step", "definition": "The energy of the saddle less that of the path's end.", "eV": {"r²SCAN+rVV10": 0.11, "HSE06-D3(BJ)": 0.05, "rev-vdW-DF2": 0.08, "RPBE": 0.01, "ωB97M-V": 0.09}, "agreement": "The slab's 4 methods with dispersion span 0.06 eV, or 55% of r²SCAN+rVV10's value.", "zero_point_term_to_add_eV": {"r²SCAN+rVV10": 0.0}}, {"quantity": "adsorption energy", "definition": "The energy of the adsorbed complex less that of the reactants apart. It's negative where the gas binds, before it reacts. Only places near the reacting sites were searched.", "eV": {"r²SCAN+rVV10": -0.24, "HSE06-D3(BJ)": -0.01, "rev-vdW-DF2": -0.22, "RPBE": -0.02}, "agreement": "The slab's 3 methods with dispersion agree on the sign, and span 0.23 eV, or 96% of r²SCAN+rVV10's value.", "zero_point_term_to_add_eV": {"r²SCAN+rVV10": 0.02}}, {"quantity": "reaction energy", "definition": "The energy of the path's end less that of the reactants apart. It's negative where the step releases energy. The product is the minimum in which this path ends, and may not be the lowest.", "eV": {"r²SCAN+rVV10": -6.0, "HSE06-D3(BJ)": -5.73, "rev-vdW-DF2": -5.71, "RPBE": -5.17, "ωB97M-V": -5.95}, "agreement": "The slab's 4 methods with dispersion agree on the sign, and span 0.29 eV, or 5% of r²SCAN+rVV10's value. RPBE, without dispersion, has the same sign as r²SCAN+rVV10.", "zero_point_term_to_add_eV": {"r²SCAN+rVV10": 0.04}}], "notes": ["A separate search over sites and conformers found no product of this equation alone that lies more than 0.05 eV below this path's.", "In the potential, 1 of the 8 paths that were found reached the product with no saddle.", "No rate is given, since the barrier or the vibrations that were calculated don't support one."], "states": {"about": "All of these are r²SCAN+rVV10's, unless a key names another method. An atom's number is its place in the cell, and a bonded neighbour is any atom within about 1.3 times the sum of the covalent radii, which at a saddle can be a mere contact. Energies count from the surface before the step, with any arriving gas far away. An imaginary wavenumber is from DFT's curvature along a direction that the optimiser's model gave, so its size is a lower limit. A slab's gap and edges are those of the whole thin slab at its k-points, surface states and underside included, so they aren't the material's own. Those points omit Γ, so they can overstate even the slab's gap, and serve only to compare states. Where a molecule has no bound empty level, its LUMO is a state of its box. The dipole is the whole cell's, and is positive where its positive end is on top.", "in_order": [{"state": "the surface before the step", "is": "a minimum", "bonded_neighbours_Å": {"In49": "F61 1.98, P59 2.51, P43 2.55, P55 2.65", "P60": "In50 2.50, In54 2.51, In37 2.57"}, "bader_charges_e": {"In49": 1.24, "P60": -0.77}, "gap_eV": {"r²SCAN+rVV10": 1.9, "HSE06-D3(BJ)": 2.29}, "band_edges_from_the_vacuum_eV": {"r²SCAN+rVV10": {"highest_filled": -6.04, "lowest_empty": -4.14}, "HSE06-D3(BJ)": {"highest_filled": -6.26, "lowest_empty": -3.97}}, "dipole_e_Å": -0.31}, {"state": "the arriving gas", "is": "a molecule of F₂", "lengths_Å": {"F63–F64": 1.4}, "bonded_neighbours_Å": {"F63": "F64 1.40", "F64": "F63 1.40"}, "bader_charges_e": {"F63": 0.0, "F64": 0.0}, "homo_lumo_gap_eV": {"r²SCAN+rVV10": 4.73, "HSE06-D3(BJ)": 7.19}}, {"state": "the adsorbed complex", "is": "a minimum off the path, the lowest that was found with the gas whole, which may lie at another site", "energy_eV": -0.24, "lengths_Å": {"F63–F64": 1.44, "F63–In49": 2.87, "F63–F61": 2.22}, "bonded_neighbours_Å": {"In49": "F61 2.00, P59 2.51, P43 2.55, P55 2.64", "F61": "In49 2.00", "F63": "F64 1.44", "F64": "F63 1.44"}, "bader_charges_e": {"In49": 1.24, "F61": -0.69, "F63": -0.04, "F64": -0.06, "sum over the atoms from the gas": -0.1}, "gap_eV": {"r²SCAN+rVV10": 1.02, "HSE06-D3(BJ)": 2.04}, "dipole_e_Å": -0.4}, {"state": "the path's start", "is": "a minimum", "energy_eV": -6.01, "lengths_Å": {"In49–F63": 4.52, "F63–F64": 3.22, "P60–F64": 1.59}, "bonded_neighbours_Å": {"In49": "F61 1.98, P59 2.49, P43 2.58, P55 2.66", "P60": "F64 1.59, In50 2.58, In54 2.58, In37 2.63", "F63": "In53 1.99", "F64": "P60 1.59"}, "bader_charges_e": {"In49": 1.23, "P60": 0.24, "F63": -0.76, "F64": -0.81, "sum over the atoms from the gas": -1.56}, "gap_eV": {"r²SCAN+rVV10": 1.89, "HSE06-D3(BJ)": 2.3}, "dipole_e_Å": -0.54, "other_bonds_since_the_reactants": "In53–F63 formed"}, {"state": "the saddle", "is": "a saddle", "energy_eV": -5.9, "lengths_Å": {"In49–F63": 3.06, "F63–F64": 2.74, "P60–F64": 1.59}, "angles_deg": {"F64–F63–In49": 95}, "imaginary_wavenumber_per_cm": 69, "bonded_neighbours_Å": {"In49": "F61 1.97, P59 2.49, P43 2.60, P55 2.75", "P60": "F64 1.59, In50 2.57, In54 2.58, In37 2.63", "F63": "In53 2.03", "F64": "P60 1.59"}, "bader_charges_e": {"In49": 1.29, "P60": 0.25, "F63": -0.77, "F64": -0.8, "sum over the atoms from the gas": -1.58}, "gap_eV": {"r²SCAN+rVV10": 1.85, "HSE06-D3(BJ)": 2.27}, "dipole_e_Å": -0.44, "other_bonds_since_the_reactants": "In53–F63 formed"}, {"state": "the path's end", "is": "a minimum", "energy_eV": -6.0, "lengths_Å": {"In49–F63": 2.28, "F63–F64": 2.76, "P60–F64": 1.59}, "bonded_neighbours_Å": {"In49": "F61 1.97, F63 2.28, P59 2.51, P43 2.61, P55 2.91", "P60": "F64 1.59, In54 2.58, In50 2.58, In37 2.64", "F63": "In53 2.17, In49 2.28", "F64": "P60 1.59"}, "bader_charges_e": {"In49": 1.41, "P60": 0.23, "F63": -0.79, "F64": -0.81, "sum over the atoms from the gas": -1.6}, "gap_eV": {"r²SCAN+rVV10": 1.81, "HSE06-D3(BJ)": 2.23}, "dipole_e_Å": -0.37, "other_bonds_since_the_reactants": "In53–F63 formed"}]}, "structures": {"about": "Positions in Å of the reacting groups and the atoms that hold them, with the vacuum along +z. The minima and saddles are r²SCAN+rVV10's. The slab is periodic in its plane, so two bonded atoms may be printed a cell apart.", "the path's start": "In37 2.06 -2.84 12.39; P43 4.16 -1.42 12.48; In49 3.90 0.05 14.58; In50 4.40 -5.58 14.14; In53 -0.01 0.20 14.56; In54 -0.24 -5.60 14.14; P55 6.20 1.38 14.44; P59 2.04 1.68 14.91; P60 2.07 -4.50 14.43; F61 4.31 -1.36 15.90; F63 -0.22 -1.33 15.81; F64 2.08 -3.57 15.72", "the saddle": "In37 2.04 -2.82 12.46; P43 4.13 -1.40 12.54; In49 3.76 0.03 14.68; In50 4.41 -5.62 14.11; In53 0.15 0.25 14.45; In54 -0.22 -5.62 14.12; P55 6.16 1.36 14.46; P59 2.07 1.85 14.86; P60 2.10 -4.54 14.46; F61 4.43 -1.28 15.99; F63 1.09 -1.27 15.41; F64 2.15 -3.76 15.84", "the path's end": "In37 2.06 -2.82 12.46; P43 4.14 -1.38 12.56; In49 3.59 -0.07 14.75; In50 4.41 -5.62 14.11; In53 0.21 0.31 14.35; In54 -0.23 -5.64 14.10; P55 6.12 1.34 14.49; P59 2.08 1.94 14.86; P60 2.09 -4.56 14.44; F61 4.50 -1.19 16.09; F63 1.62 -1.16 15.10; F64 2.10 -3.78 15.83"}, "notes_on_the_results": {"doubts": ["At the path's start F63–F64 parted already. No saddle was located for that, and one may lie higher.", "One of the potential's lowest adsorbed complexes reacted as DFT relaxed it, by this step or another, so there may be a way with no barrier."]}, "run_times": ["search for the lowest product with the learned potential PET-MAD and D3(BJ), 2 runs (62 to 64 atoms): 143 to 154 s each on 16 vCPUs (AMD EPYC).", "r²SCAN+rVV10 relaxation, with the learned potential PET-MAD choosing the steps, 10 runs (60 to 64 atoms): 34 to 187 s each on 16 vCPUs (AMD EPYC, Intel Xeon).", "r²SCAN+rVV10 single point, with a search for lower electronic states, 13 runs (60 to 64 atoms): 73 to 271 s each on 16 vCPUs (AMD EPYC, Intel Xeon).", "r²SCAN+rVV10 relaxation of a molecule in the DFT code, with the learned potential PET-MAD choosing the steps (2 atoms): 16 s on 8 vCPUs (AMD EPYC).", "r²SCAN+rVV10 single point of a molecule in the DFT code, with a search for lower electronic states (2 atoms): 18 s on 8 vCPUs (AMD EPYC).", "relaxations with the learned potential PET-MAD and D3(BJ) (62 atoms): 81 s on 8 vCPUs (AMD EPYC).", "search for the step's paths with the learned potential PET-MAD and D3(BJ) (64 atoms): 1,522 s on 16 vCPUs (AMD EPYC).", "starts for a second search with the learned potential PET-MAD and D3(BJ) (64 atoms): 190 s on 8 vCPUs (AMD EPYC).", "searches for saddles and their ends with a learned potential, and not DFT (64 atoms): 117 s on one shared H100.", "r²SCAN+rVV10 search for saddles and their ends in the DFT code, with the learned potential PET-MAD choosing the steps, 3 runs (64 atoms): 553 to 7,234 s each on 16 vCPUs (AMD EPYC).", "rev-vdW-DF2 single point of a molecule in the DFT code, with a search for lower electronic states (2 atoms): 8 s on 8 vCPUs (AMD EPYC).", "RPBE single point of a molecule in the DFT code, with a search for lower electronic states (2 atoms): 5 s on 8 vCPUs (AMD EPYC).", "HSE06-D3(BJ) single point of a molecule in the DFT code, with a search for lower electronic states (2 atoms): 14 s on 8 vCPUs (AMD EPYC).", "ωB97M-V single point of a molecule in the DFT code, with a search for lower electronic states (2 atoms): 33 s on 8 vCPUs (AMD EPYC).", "rev-vdW-DF2 single point, with a search for lower electronic states, 2 runs (62 to 64 atoms): 74 to 130 s each on 16 vCPUs (AMD EPYC).", "RPBE single point, with a search for lower electronic states, 2 runs (62 to 64 atoms): 53 to 152 s each on 16 vCPUs (AMD EPYC).", "HSE06-D3(BJ) single point, with a search for lower electronic states, 2 runs (62 to 64 atoms): 17 to 29 s each on one H200.", "ωB97M-V single point, with a search for lower electronic states (62 atoms): 61 s on one H200.", "rev-vdW-DF2 single points on 3 structures in the DFT code, with a search for lower electronic states (64 atoms): 184 s on 16 vCPUs (AMD EPYC).", "RPBE single points on 3 structures in the DFT code, with a search for lower electronic states (64 atoms): 131 s on 16 vCPUs (AMD EPYC).", "HSE06-D3(BJ) single points on 3 structures in the DFT code, with a search for lower electronic states (64 atoms): 49 s on one H200.", "ωB97M-V single points on 3 structures in the DFT code, with a search for lower electronic states (64 atoms): 176 s on one H200.", "r²SCAN+rVV10 force constants by finite differences in the DFT code, 5 runs (62 to 64 atoms): 758 to 1,556 s each on 16 vCPUs (AMD EPYC, Intel Xeon).", "r²SCAN+rVV10 force constants by finite differences in the DFT code (2 atoms): 20 s on 8 vCPUs (AMD EPYC)."]}